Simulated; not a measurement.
{"formula": "YGaTe2", "space_group": "R-3m", "property": "plasma frequency and Fermi velocity", "method": {"name": "r²SCAN+rVV10", "program": "The DFT code and BoltzTraP2 26.3.1", "known_error": "In our tests on 28 metals, its plasma frequencies missed the measured ones by 13% in the median and were mostly too high, most of all in the magnets Fe and FeSn, at 1.7 and 2.6 times the measured."}, "caution": "Some of these results are doubtful; see the notes after them.", "values": {"plasma_frequency_eV": null, "rms_fermi_velocity_1e5_m_per_s": null, "resistivity_times_mean_free_path_1e-16_ohm_m2": null}, "structure": {"cell": {"a": 4.343, "c": 22.522}, "sites": [["Y", "3a", 0, 0, 0], ["Ga", "3b", 0, 0, 0.5], ["Te", "6c", 0, 0, 0.2534]], "relaxed_in": "r²SCAN+rVV10", "starting_structure": "a calculated one from the Alexandria database"}, "ground_state": {"method": "r²SCAN+rVV10", "program": "dft", "energy_above_hull_meV_per_atom": 92, "magnetic_order": "none"}, "notes_on_the_results": {"notes": ["BoltzTraP2 interpolated the bands from 1248 irreducible k-points. The sums over the Fermi surface are at 300 K, without spin–orbit coupling. The plasma frequency is Drude's, unscreened. All electrons are taken to have one mean free path λ, which isn't calculated. Correlations that make electrons heavier are left out. The figures below failed a check, so they are only a guide, and aren't given as values.", "The plasma frequency is 0.30 eV in the ab plane and 0.22 along c, with a root mean square of 0.27. The root-mean-square velocity is 2.86 × 10⁵ m/s. On their own k-mesh, these sums have 0.011 states per eV and atom at the Fermi level.", "The resistivity times λ is 1900 × 10⁻¹⁶ Ω m² in the ab plane and 3400 along c, with a harmonic mean of 2200. A product of over 999 isn't given as a value, since it is only rough, and the k-mesh's noise can make it far too low.", "With under 0.02 states per eV and atom at the Fermi level the sums are unsure, since the k-meshes may miss or misjudge such small pockets of carriers. The valence and conduction bands overlap by next to nothing, if at all, so the number of carriers depends strongly on the temperature.", "The remaining notes are on the crystal's structure and ground state.", "The ground state's bands, in r²SCAN+rVV10, touch or overlap only slightly, and that functional can close a real gap."]}, "run_times": {"this_property": ["r²SCAN+rVV10 single point with band energies, 2 runs (4 atoms, 392 k-points): 11 s (bands at 66 k-points) and 37 s (bands at 169 k-points) on 4 vCPUs (Intel Xeon).", "r²SCAN+rVV10 single point with band energies, 5 runs (4 atoms, 392 k-points): from 5 s (bands at 320 k-points) to 9 s (bands at 1,248 k-points) on 16 vCPUs, summing to 36 s.", "BoltzTraP2, band interpolation and Boltzmann transport, 4 runs (4 atoms, 2 bands): from 2 s (66 irreducible k-points) to 8 s (1,248 irreducible k-points) on 4 vCPUs (AMD EPYC), summing to 16 s.", "Together these used 14 vCPU-minutes."]}}